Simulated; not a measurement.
{"formula": "MgHfNi2", "space_group": "Fm-3m", "property": "relaxed structure and formation energy", "method": {"name": "r²SCAN", "program": "dft", "known_error": "On alloys and other crystals with few anions or none in our tests, it missed measured formation enthalpies by 0.05 eV per atom and volumes by 1.5% on average. Its competing phases and elements may have used any of our builds. Put on one zero, their energies agreed within 0.13 meV per atom in nine of ten, but about one magnetic run in fifty ended in another state."}, "notes": ["A learned potential took the relaxation's first steps, and DFT finished it. No distortion of lower symmetry was looked for, except any that an order of spins or orbitals brings, so the crystal may be unstable against one.", "The values with spin–orbit coupling rest on a further run, with no atom moved. All the others leave it out.", "The hull is built from a list of measured and predicted phases of these elements, in the same method. Most of those were relaxed by a learned potential and then loosely by DFT, which in a few left the potential's cell as it was.", "In our tests the cohesive energies of 22 transition metals missed by 0.4 eV per atom on average, and a compound carries its elements' errors in proportion.", "The states at the Fermi level are averaged over about 0.1 eV.", "Our list of phases has no other structure of this formula, so none was compared."], "structure": {"cell": {"a": 6.165}, "sites": [["Mg", "4a", 0, 0, 0], ["Hf", "4b", 0.5, 0.5, 0.5], ["Ni", "8c", 0.25, 0.25, 0.25]], "relaxed_in": "r²SCAN", "before_relaxation": {"source": "a calculated one from the Alexandria database", "space_group": "Fm-3m", "cell": {"a": 6.211}, "sites": [["Mg", "4a", 0, 0, 0], ["Hf", "4b", 0.5, 0.5, 0.5], ["Ni", "8c", 0.25, 0.25, 0.25]]}}, "values": {"formation_energy_eV_per_atom": -0.325, "energy_above_hull_meV_per_atom": 51, "cohesive_energy_eV_per_atom": 4.67, "band_gap_eV": 0.0, "states_at_fermi_level_per_eV_per_atom": 0.63, "unenhanced_sommerfeld_coefficient_mJ_per_K2_per_mol_of_atoms": 1.49, "density_g_per_cm3": 9.08, "volume_Å3_per_atom": 14.64, "magnetic_order": "none", "formation_energy_with_spin_orbit_eV_per_atom": -0.33, "band_gap_with_spin_orbit_eV": 0.0, "states_at_fermi_level_with_spin_orbit_per_eV_per_atom": 0.62, "dimensions_of_bonding": 3, "is_polar": false, "nearest_neighbours_Å": {"Hf–Ni": 2.67, "Mg–Ni": 2.67}, "neighbours": {"Mg": "8 Ni at 2.67 Å and 6 Hf at 3.08 Å", "Hf": "8 Ni at 2.67 Å and 6 Mg at 3.08 Å", "Ni": "4 Hf at 2.67 Å, 4 Mg at 2.67 Å and 6 Ni at 3.08 Å"}, "lowest_mixture_of_other_formulas": [{"formula": "HfNi3", "space_group": "P6_3/mmc", "share_of_atoms": 0.5, "formation_energy_eV_per_atom": -0.501}, {"formula": "HfNi", "space_group": "Cmcm", "share_of_atoms": 0.25, "formation_energy_eV_per_atom": -0.5, "structure_is_from": "the Materials Project"}, {"formula": "Mg", "share_of_atoms": 0.25}], "energy_above_that_mixture_meV_per_atom": 51}, "notes_on_the_results": {"notes": ["The formation energy is relative to hcp Mg, hcp Hf and ferromagnetic fcc Ni.", "The relaxed crystal is itself among the listed phases, one built by analogy with a form of HfNi₂Zn.", "No lower state came from starting with parallel or opposed spins."]}, "run_times": {"relaxation_and_ground_state": ["The learned potential PET-OMat, first guess at the structure, which DFT may not use (4 atoms): 6 s on 4 vCPUs (AMD EPYC).", "r²SCAN single point, 10 runs: from 5 s (4 atoms, 8×8×8 k-mesh, spin-polarised, light settings) to 18 s (8 atoms, 256 k-points, spin-polarised, light settings) on 4 vCPUs (AMD EPYC), summing to 1.7 min.", "r²SCAN relaxation, 2 runs (4 atoms): 8 s (9×9×9 k-mesh, 4 steps) and 15 s (15×15×15 k-mesh, 5 steps) on 4 vCPUs (AMD EPYC).", "r²SCAN single point with band energies (4 atoms, 9×9×9 k-mesh, bands at 132 k-points): 9 s on 4 vCPUs (AMD EPYC).", "r²SCAN single point with density of states (4 atoms, 13×13×13 k-mesh): 9 s on 4 vCPUs (AMD EPYC).", "r²SCAN+SOC single point with density of states (4 atoms, 13×13×13 k-mesh): 10 s on 16 vCPUs (AMD EPYC).", "Together these used 13 vCPU-minutes."]}}